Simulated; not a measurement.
{"formula": "LiTiSi2O6", "space_group": "C2/c", "property": "magnetic ground state among collinear orders", "method": {"name": "r²SCAN+U (U = 1.4 eV on Ti)", "program": "dft", "known_error": "On oxides and halides with a U in our tests, it told rightly whether a magnet has a net moment or is an antiferromagnet in 158 of 184, missed measured ordered moments by 0.3 μB on average, and gave an order to 10 of 11 that really have none. Its competing phases and elements may have used one too. Put on one zero, their energies agreed within 0.13 meV per atom in nine of ten, but about one magnetic run in fifty ended in another state."}, "notes": ["The moments are spins alone, and a site's is that within a sphere whose radius is about 0.4 of its atom's shortest bond.", "The measured crystal that matches it was made under high pressure, and may be only metastable at normal pressure.", "A U can give moments to a compound with one d electron that really has none, as it does the metal SrVO₃, and VO₂, whose ions really pair."], "caution": "Some of these results are doubtful; see the notes after them.", "values": {"magnetic_order": "ferromagnetic", "kind_of_order_is_decided_in_this_method": false, "net_moment_μB_per_formula_unit": 1.0, "magnetisation_T": 0.11, "site_moments_μB": {"Ti": 0.71}, "list_of_orders": [{"order": "parallel spins", "energy_meV_per_magnetic_atom": 0}, {"order": "spins opposed in none of the Ti–Ti pairs at 3.19 Å and half at 5.36 Å", "energy_meV_per_magnetic_atom": 0.1}, {"order": "spins opposed in none of the Ti–Ti pairs at 3.19 Å and all at 5.36 Å", "energy_meV_per_magnetic_atom": 0.3}, {"order": "spins opposed in half of the Ti–Ti pairs at 3.19 Å and half at 5.36 Å", "energy_meV_per_magnetic_atom": 0.5}, {"order": "spins opposed in all of the Ti–Ti pairs at 3.19 Å and all at 5.36 Å", "energy_meV_per_magnetic_atom": 1.0}]}, "structure": {"cell": {"a": 9.617, "b": 8.88, "c": 5.335, "beta": 109.93}, "sites": [["Li", "4e", 0, 0.2503, 0.25], ["Ti", "4e", 0, 0.5987, 0.25], ["Si", "8f", 0.1992, 0.088, 0.7266], ["O", "8f", 0.1193, 0.4159, 0.1586], ["O", "8f", 0.1255, 0.2513, 0.6559], ["O", "8f", 0.1433, -0.0079, 0.4498]], "relaxed_in": "r²SCAN+U (U = 1.4 eV on Ti)", "starting_structure": "a calculated one from the Materials Project"}, "ground_state": {"method": "r²SCAN+U", "program": "dft", "energy_above_hull_meV_per_atom": 0}, "notes_on_the_results": {"notes": ["By their coarse meshes of k-points, the list's energies can be several meV off.", "The magnetic order is undecided, since the lowest states are too close to rank with confidence. One of them has opposed spins and no net moment, and the values are for another.", "This is the lowest state found from 11 collinear starts. The list's distances and energies, per Ti, are from rougher runs with fewer k-points, on the structure relaxed from parallel spins. With the full k-points, and relaxed only where that promised a gain, the best other state lies 0.1 meV per Ti higher. In the rougher runs, an opposed order at +1.0 meV per Ti has a gap in r²SCAN+U that is 0.17 eV wider than parallel spins'. The list leaves out further states, from +0.5 up.", "The electrons with a U may settle in several states, and this is the lowest that a search found in this cell."]}}